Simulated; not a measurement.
{"formula": "Cu3Co3Se8", "space_group": "R-3m", "property": "relaxed structure and formation energy", "method": {"name": "r²SCAN", "program": "dft", "known_error": "On compounds other than oxides and halides in our tests, it missed measured formation enthalpies by 0.06 eV per atom and volumes by 1.6% on average. Its competing phases and elements may have used any of our builds. Put on one zero, their energies agreed within 0.13 meV per atom in nine of ten, but about one magnetic run in fifty ended in another state."}, "notes": ["A learned potential took the relaxation's first steps, and DFT finished it. No distortion of lower symmetry was looked for, except any that an order of spins or orbitals brings, so the crystal may be unstable against one.", "The hull is built from a list of measured and predicted phases of these elements, in the same method. Most of those were relaxed by a learned potential and then loosely by DFT, which in a few left the potential's cell as it was.", "In our tests the cohesive energies of 22 transition metals missed by 0.4 eV per atom on average, and a compound carries its elements' errors in proportion.", "The states at the Fermi level are averaged over about 0.1 eV.", "A label such as Cu1 counts that element's sites, in the structure's order.", "The formation energy is relative to fcc Cu, ferromagnetic fcc Co (lower in r²SCAN than its usual form) and trigonal Se.", "Our list of phases has no other structure of this formula, so none was compared."], "structure": {"cell": {"a": 7.034, "c": 17.681}, "sites": [["Cu", "3a", 0, 0, 0], ["Cu", "6c", 0, 0, 0.3734], ["Co", "9d", 0.5, 0, 0.5], ["Se", "6c", 0, 0, 0.238], ["Se", "18h", 0.1536, 0.8464, 0.091]], "relaxed_in": "r²SCAN", "before_relaxation": {"source": "a calculated one from the Alexandria database", "space_group": "R-3m", "cell": {"a": 7.094, "c": 17.796}, "sites": [["Cu", "3a", 0, 0, 0], ["Cu", "6c", 0, 0, 0.3738], ["Co", "9d", 0.5, 0, 0.5], ["Se", "6c", 0, 0, 0.237], ["Se", "18h", 0.1528, 0.8472, 0.0916]]}}, "values": {"formation_energy_eV_per_atom": -0.291, "energy_above_hull_meV_per_atom": 23, "cohesive_energy_eV_per_atom": 3.58, "band_gap_eV": 0.0, "states_at_fermi_level_per_eV_per_atom": 0.48, "unenhanced_sommerfeld_coefficient_mJ_per_K2_per_mol_of_atoms": 1.14, "density_g_per_cm3": 6.57, "volume_Å3_per_atom": 18.04, "magnetic_order": "none", "dimensions_of_bonding": 3, "is_polar": false, "nearest_neighbours_Å": {"Co–Se": 2.37, "Cu–Se": 2.37}, "neighbours": {"Cu1": "6 Se at 2.47 Å [CuSe₆ octahedron, angles 82 to 98°]", "Cu2": "4 Se (3 at 2.37 and 1 at 2.39 Å) [CuSe₄ tetrahedron]", "Co": "6 Se (4 at 2.37 and 2 at 2.39 Å) [CoSe₆ octahedron, angles 85 to 95°]", "Se1": "3 Co at 2.39 Å and 1 Cu at 2.39 Å", "Se2": "2 Cu at 2.37 and 2.47 Å and 2 Co at 2.37 Å"}, "shortest_distances_of_other_pairs_Å": {"Co–Co": 3.52, "Cu–Co": 3.58}, "lowest_mixture_of_other_formulas": [{"formula": "CuCo2Se4", "space_group": "Fd-3m", "share_of_atoms": 0.75, "formation_energy_eV_per_atom": -0.361, "structure_is_by_analogy": true}, {"formula": "CuSe", "space_group": "P-3m1", "share_of_atoms": 0.214, "formation_energy_eV_per_atom": -0.203, "structure_is_from": "our own calculations"}, {"formula": "Se", "share_of_atoms": 0.036}], "energy_above_that_mixture_meV_per_atom": 23}, "notes_on_the_results": {"notes": ["Through its 6 Se, Cu1 shares edges with 6 Co, and corners with 6 Cu (Cu–Se–Cu 117°). Through its 4 Se, Cu2 shares corners with 3 Cu (Cu–Se–Cu 117°) and 9 Co. Through its 6 Se, Co shares edges with 2 Cu and 4 Co, and corners with 6 Cu.", "The relaxed crystal is itself among the listed phases, one from Alexandria.", "No lower state came from starting with parallel or opposed spins."]}, "run_times": {"relaxation_and_ground_state": ["The learned potential PET-OMat, first guess at the structure, which DFT may not use (14 atoms): 10 s on 4 vCPUs (Intel Xeon).", "r²SCAN single point, 3 runs (14 atoms): from 17 s (50 k-points, spin-polarised) to 33 s (7×7×7 k-mesh) on 4 vCPUs (AMD EPYC), summing to 69 s.", "r²SCAN single point, 13 runs (spin-polarised, light settings): from 10 s (14 atoms, 6×6×6 k-mesh) to 97 s (28 atoms, 108 k-points) on 16 vCPUs (AMD EPYC), summing to 8.2 min.", "r²SCAN relaxation (14 atoms, 196 k-points, 5 steps): 12 s on 16 vCPUs (AMD EPYC).", "r²SCAN single point with band energies (14 atoms, 6×6×6 k-mesh, bands at 111 k-points): 17 s on 16 vCPUs (AMD EPYC).", "Together these used 2.4 vCPU-hours."]}}